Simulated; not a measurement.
{"film": "Cu", "face": "Cu(111)", "precursor": "[CuI]3", "co_reactants": ["Si2H6"], "about": "A calculated cycle of thermal atomic layer deposition (ALD), in growth on one face of the film itself, so it says nothing of nucleation on another material. Its values are calculated, and use a measurement only where they say so. The precursor and the process may never have been tried, and volatility wasn't calculated. * marks an adsorbed species, (g) a gas and (s) a solid. Formulas show which atoms are joined, and no multiple bonds.", "caveat": "In rev-vdW-DF2's tests of this slab with Cl, CO and an adatom, a finer k-mesh than the energies' moved an energy of adsorption by up to 0.02 eV (1.4%), a wider cell (where the site was the same) by 0.03 eV (2.2%), and more held layers by 0.04 eV (3.0%), where the percentages are of those energies' mean size.", "series": ["Thermal ALD on Cu(111) with Si2H6, in which the metal's precursor changes", "Thermal ALD on Cu(111) from [CuI]3, in which the co-reactant changes", "Thermal ALD from [CuI]3 and Si2H6, in which the film or its face changes"], "conditions": "[CuI]3 at 10 Pa for 2 s, then Si2H6 at 100 Pa for 10 s, each followed by 5 s in vacuum. Single CuI units are in equilibrium with larger molecules, which are taken to land as such units with no barrier.", "method": {"slab": "The slab was cut from the crystal at rev-vdW-DF2's lattice (a = 3.608 Å), and is 6.2 Å thick, with its lowest 50% of atoms held.", "dft": "Plane-wave PAW DFT in our DFT code. Each adsorbed fragment and each step was calculated alone on a slab about 11 to 14 Å wide. Learned potentials proposed poses and paths, and rev-vdW-DF2 gave the structures and the adsorbates' harmonic vibrations. r²SCAN+rVV10, optB88-vdW and RPBE are single points on those. optB88-vdW is close kin to rev-vdW-DF2, so their agreement shows little. RPBE has no dispersion, and can leave a molecule unbound on those structures, which acts as a false barrier to its landing, so its kinetics means little for bulky precursors.", "network": "The steps were listed by rule: the loss of each ligand, the scissions of small fragments, chosen transfers of H and of ligands, and the ways to volatile products. A step outside that list may be faster. A metal complex or silane that any of our cycles doses is taken only in the pose in which it lands, even where a step makes it on the face. Some have a form that is lower by 0.2 to about 2 eV, so such a step can be far too slow.", "rates": "Harmonic transition-state theory, on the adsorbates' own modes less a saddle's lowest, with those under 50 cm⁻¹ raised to that, and ideal gases with their full entropy. There's no tunnelling, and equivalent paths count once. Diffusion and a molecule's landing in its adsorbed state are assumed to have no barrier. An atom joins or leaves a solid, with no barrier, as a bare adatom. On a flat face a lone one usually lies well above the solid, so the last ligand may leave more easily at a real step or island. A metal atom can also do so with one of the face's O, as at a kink, and in a further run with one halogen. Either can give etching, which may or may not be real. Where DFT's layers of a compound film's own elements, or of Al or Zn, gather into islands, atoms also pass straight between those and the solids, which can speed etching as well as growth, though a step's values are a lone adatom's. Other atoms first have to leave theirs.", "simulation": "Our own mean-field rate equations, with 15 sites a nm² and nothing fitted to measurements, ran from the clean face for up to 100 cycles. Residues can go on building up for thousands, so even a growth that isn't marked as still changing may later fall, or stop. By-products never return, one with a metal, Si or B but no C or H leaves no faster than its vapour pressure in that functional allows (where it isn't also a reactant, and the calculated solids and 100 Pa of O2 can make it up; RPBE's is often many powers of ten above the others', and can give false etching), and the face keeps its structure. In a cycle, residues stay on top and block the face, and a solid that their chemical potentials favour is only noted. The precursor was also run by itself, on the steps that all its cycles on this face share, and once more with its metal's carbides, nitrides, oxides and phosphides free to grow and one atomic layer of the film within reach. Any carbon of its own can also become graphite, with no barrier, in a third such run, and in no other. In those three its own O, and its N except on a nitride, are crowded as its other fragments are. No other solid has a surface of its own, so the model can miss the growth of an oxide that ends a real window. The cycles ended sooner only where they repeated exactly, or were very slow to integrate. Any others are marked as still changing if their deposit varied by over 5% plus 0.005 atoms a nm² in the last 30, unless they swing. A swing's mean can depend on the time steps. Si or B that nothing takes up stays adsorbed, so its dose limits itself by assumption. Bare foreign adatoms that are under 1e-20 a site name no solid, unless the face also holds islands of them, or bare carbon chains.", "crowding": "A fragment's binding weakens as in DFT's layers of it, or of one with the same two or more atoms other than H, and steeply beyond the densest, which a small cell can make too sharp for a large ligand. Any other, and NH3, is raised by the layer's spreading pressure times its van der Waals footprint, and if it's volatile by at most its binding. Any attraction in DFT's layers is left out, unless single atoms gather into islands. A gas with a calculated vapour pressure counts as volatile above 1e-4 Pa, a sharp switch that can itself start or stop the growth. Only this cycle's own layers lend their curves, so another cycle on this face may crowd the same fragment differently. A molecule that may lie on top of the layer takes almost no room, so one that evaporates slowly can pile up past a layer. A metal complex's saddle is raised as its reactants are, and any other by the mean of its two sides. There are no hydrogen bonds between unlike species, so NH3 and H2O are hindered too much. In 5678 of our rev-vdW-DF2 calculations of a fragment or a saddle in a layer of another, made after this rule was chosen, the mean rise was 0.52 eV, and 0.80 eV by this rule, whose mean error was 0.50 eV (77% of the rises' mean size). 40% of those layers were of O, CO, Cl or F, and 75% on pure metals. A full layer can jam, since a step's products need their whole size in it, which can give a false lack of growth. Growth can be very sensitive to those sizes: making one residue 7% smaller cut one cycle's a hundredfold, and giving fragments that differ only in H their own sizes, in place of one, moved some onsets by over 200 K, in several functionals alike. The model also assumes that H crowds only H, that bare metal atoms crowd only each other, that a co-reactant's own O, N, halogen, Si, B, Al or Zn species crowd only each other (but for O beside a halide or oxide precursor), and that all the rest crowd each other. In DFT's layers those groups do crowd each other. The assumption stands in for a real layer's defects and for reactions on top of it, so the groups' amounts can add up to more than a real face holds. One further run has a single group."}, "checks_against_measurements": ["This model missed our pass mark against published processes (70% of each outcome right, and temperatures within 50 K, better than guessing their median and 75% in order). So did an earlier version, whose cases guided its changes. It ran at its own doses, on flat faces, and is fitted to no case, but wasn't built blind to any. Growth counted, self-limited or not, at any temperature that the paper tried, unless one foreign solid stayed favoured. The figures are rev-vdW-DF2's. Its new cases are too few for a pass. Of 6 processes that grew the metal, it grew it in 3, but all of those are just old cases with one more dose. In 6 that grew an oxide or a nitride, it grew no metal, but nothing else either. For 7 precursors, its temperatures of decomposition were a mean 219 K from the published ones (42% of the absolute temperature; +162 K with its sign), or 120 K (23%; +40 K) if their carbon can become graphite, against 85 K for guessing their median. Many of the published ones are only upper bounds, and one is disputed. On the old cases, which are no test of the changes, it grew the metal in 19 of the 24 that did (RPBE in 4, and rev-vdW-DF2 in 2 if every adsorbate crowds every other), and wrongly in 3 of the 11 that didn't. It was off by 78 K (16%; +58 K) in 18 lowest reported temperatures of growth, against 47 K for guessing, and by 267 K (50%; +255 K) in 8 of decomposition, or 126 K (24%; +37 K) with graphite, against 86 K. Temperatures outside 50 to 650 °C count as those ends, and without graphite 9 of the 15 precursors didn't decompose below 650 °C. Most of the processes that grew the metal burn the ligands of Ru, Rh or Ir, and none confirms the model's growth from a chloride, or of a silicide or an aluminide.", "The model also missed our pass mark on published processes for Co, Cu, Ni, Pt, W and four nitrides, with no silicide or aluminide among them. They were listed beforehand, but the model was then changed after runs on closely related cycles, and a few weren't calculated. In rev-vdW-DF2 it grew the metal in 13 of 15 that did (7 if every adsorbate crowds every other, and 4 in RPBE), though two of those were only a Cu precursor's own decomposition. The count stayed at 13 until more of nitrogen's steps were added, which made it 14, but that came after these results had been seen, so the gain is no test. It grew the metal in just 2 of 12 more that had been set aside as poorer tests. It grew a conducting nitride in 2 of 10 that did, and only from 450 °C. Of 28 that gave an oxide, another nitride or nothing, it wrongly grew the conductor in 11 (4 with that crowding), and nothing in 14. With O₂ or O₃ as the only co-reactant, all 12 processes of Co, Cu, Ni and W really gave oxides, but it gave the metal in 7. It was off by a mean 122 K (23% of the absolute temperature; +89 K with its sign) in 11 lowest reported temperatures of growth, most of all on the nitrides, against 79 K for guessing their median. In 11 temperatures of decomposition, many only bounds and none on Cu or Ni, it was off by 264 K (51%; +264 K), or 135 K (26%; +84 K) with graphite, against 66 K. Those figures count as 650 °C the 2 that didn't grow below that, and the 7 that didn't decompose (1 with graphite).", "Against the tabulated enthalpies of 26 whole reactions of 12 precursors (halides, carbonyls and RuO₄), for each molecule of precursor, the mean absolute error was 1.57 eV (47% of the mean size) in rev-vdW-DF2, 1.59 (47%) in r²SCAN+rVV10, 1.94 (57%) in optB88-vdW and 1.76 (52%) in RPBE. Every one was too far uphill in every method, so the methods' spread doesn't show this error. VASP repeated three of them in all but RPBE, and was a further 0.05 to 0.36 eV uphill (2% to 13% of the error). In rev-vdW-DF2, 93 differences between them of over 0.3 eV (5.1 on average) were 15% off, and 95% had the right sign. So rev-vdW-DF2 missed our pass mark (0.5 eV and 15%). For 3 that burn two precursors' ligands, the mean absolute error was 5.53 eV (8.9% of the mean size) in rev-vdW-DF2, 4.46 (7.1%) in r²SCAN+rVV10, 5.67 (9.1%) in optB88-vdW and 4.88 (7.8%) in RPBE. So rev-vdW-DF2 missed our pass mark (the same).", "Against 15 barriers of small molecules on Ru, Rh, Ir and NiAl, derived from measurements (three are those of functionals that match molecular beams, one of them RPBE), the mean absolute error was 0.41 eV (46% of the mean size) in rev-vdW-DF2, 0.50 (55%) in r²SCAN+rVV10, 0.35 (39%) in optB88-vdW and 0.16 (18%) in RPBE. On average rev-vdW-DF2 put the 7 from the gas 0.56 eV (77%) too low, the 5 splittings on the surface 0.29 eV (31%) too low and the 3 recombinations 0.28 eV (22%) too high. In rev-vdW-DF2, 29 differences between them of over 0.2 eV (0.87 on average) were 58% off, and 86% had the right sign. So rev-vdW-DF2 missed our pass mark (0.2 eV and 25%, with differences under 50% off and 85% right in sign). RPBE met it. Trends between faces are barely tested. No measured case had a halogen, a precursor or a large ligand, or was on Mo or a silicide.", "Against 9 binding energies of H, O and small molecules on Ru, Rh and Ir, derived from measurements, the mean absolute error was 0.33 eV (29% of the mean size) in rev-vdW-DF2, 0.49 (43%) in r²SCAN+rVV10, 0.33 (29%) in optB88-vdW and 0.29 (25%) in RPBE. In rev-vdW-DF2, all of them were too strong. RPBE's error is mostly that of NH₃ and two alkanes, which it binds too weakly or not at all. In rev-vdW-DF2, 7 differences between them of over 0.2 eV (0.61 on average) were 25% off, and 100% had the right sign. So rev-vdW-DF2 missed our pass mark (0.2 eV and 25%, with differences under 50% off and 85% right in sign). Trends between faces are barely tested. No measured case had a halogen, a precursor or a large ligand, or was on Mo or a compound."], "this_network": {"fragments": 24, "steps": {"with a saddle": 19, "with no saddle on their lowest proposed path": 3, "with an estimated top": 6, "dropped, since a fragment of theirs falls apart by itself": 3, "left out for want of a value": 1}, "layers": 5, "left_out": ["SiI* + H* → HI* + Si*"]}, "how_steps_are_given": "Each functional's list is the reaction energy and the barrier (electronic, in eV), and log10 of the rate constant per second at 200, 300 and 400 °C. All are for the bare face, and count from reactants that lie apart, so crowding changes them. A rate is the constant times each reactant's coverage, and a landing's is for one site at its dose's pressure. The bonds and the prefactor are rev-vdW-DF2's, and the prefactor goes with the electronic barrier at 300 °C. The lists of fastest steps rank only scissions, chosen transfers and desorption, and not additions or most other reverse steps, which may be faster.", "cycle": {"simulation": "rev-vdW-DF2's at 275 °C", "outcome": "self-limited growth, with solid Cu15Si4 favoured", "its last cycle's balance for each Cu atom, to two figures, without traces but with side reactions, which an endless supply of gas can make huge": "0.33 [CuI]3(g) + 0.13 Si2H6(g) → Cu(s) + 0.24 SiI4(g) + 0.39 H2(g)", "doubt": "For its gases to leave at 275 °C, the model's crowding has to weaken their binding: SiI4's by at least 1.6 eV. On a real face they may stay, or react in another way.", "route": "One closed route along that cycle's net flows, for one unit of Cu. Others run beside it, so its net reaction needn't be the balance.", "net": {"reaction": "1/3 [CuI]3(g) + 1/8 Si2H6(g) → Cu(s) + 1/4 SiI4(g) + 3/8 H2(g)", "electronic energy, and free energy at 200, 300 and 400 °C with each gas at 1 bar, in eV": {"rev-vdW-DF2": [-0.58, -0.56, -0.56, -0.55], "r²SCAN+rVV10": [-0.69, -0.67, -0.67, -0.67], "optB88-vdW": [-0.54, -0.52, -0.52, -0.51], "RPBE": [-0.23, -0.22, -0.22, -0.21]}, "agreement": "The functionals agree on the sign at 300 °C, where they differ by up to 0.45 eV, or 91% of its mean size.", "by_other_methods": {"about": "Enthalpy at 298 K, partly from measurement. The gases and the solid's free atoms are in each method, in Gaussians, with rev-vdW-DF2's vibrations. The atoms condense by their elements' measured enthalpies of sublimation (CRC Handbook, 2000), and a compound forms from its elements in rev-vdW-DF2. It has no spin–orbit coupling, whose lowering of a heavy atom would put deposition further downhill. No rate or simulation uses it. Against the tabulated enthalpies of 12 reductions of gaseous halides and oxides by H₂, the mean absolute error was 0.46 eV (20% of the mean size) in ωB97M-V, 0.55 (23%) in ωB97M(2) and 0.35 (15%) in CCSD(T). So ωB97M-V missed our pass mark (0.5 eV and 15%). On the 26 reactions by which the slabs' methods were checked, the mean absolute error was 0.72 eV (21% of the mean size) in ωB97M-V, 0.85 (25%) in ωB97M(2) and 0.32 (9.4%) in CCSD(T). On the 3 that burn ligands, the mean absolute error was 1.68 eV (2.7% of the mean size) in ωB97M-V, 1.68 (2.7%) in ωB97M(2) and 0.32 (2.1%) in CCSD(T) (on the 1 that gave a value). No scored case had Rh or Ir.", "enthalpy_at_25_°C_eV": {"CCSD(T)": -0.17, "ωB97M-V": -0.35, "ωB97M(2)": -0.13}}}, "doses": [{"dose": "[CuI]3", "sum": "1/3 [CuI]3(g) + 1/4 Si* → Cu(s) + 1/4 SiI4(g)", "steps": [{"step": "[CuI]3(g) → 3 CuI*", "times": "1/3", "rev-vdW-DF2": [-2.55, 0.0, 3.5, 3.5, 3.5], "r²SCAN+rVV10": [-3.31, 0.0, 3.5, 3.5, 3.4], "optB88-vdW": [-2.56, 0.0, 3.5, 3.5, 3.4], "RPBE": [-0.54, 0.0, 3.5, 3.5, 3.0]}, {"step": "CuI* → Cu* + I*", "rev-vdW-DF2": [0.04, 0.12, 11.0, 11.2, 11.4], "r²SCAN+rVV10": [0.05, 0.14, 10.8, 11.1, 11.2], "optB88-vdW": [0.04, 0.12, 11.0, 11.2, 11.4], "RPBE": [0.04, 0.15, 10.7, 11.0, 11.2], "bonds_at_the_saddle": "Cu–I 3.35 Å", "log10_prefactor": 12.3}, {"step": "Si* + I* → SiI*", "times": "1/4", "rev-vdW-DF2": [0.29, 0.49, 7.0, 7.9, 8.6], "r²SCAN+rVV10": [0.43, 0.65, 5.3, 6.5, 7.4], "optB88-vdW": [0.27, 0.46, 7.3, 8.2, 8.8], "RPBE": [-0.1, 0.27, 9.4, 9.9, 10.3], "bonds_at_the_saddle": "Si–I 2.54 Å", "log10_prefactor": 12.3}, {"step": "SiI* + 3 I* → SiI4(g)", "times": "1/4", "note": "No minimum was found for SiI4*, whose pieces stand for it.", "rev-vdW-DF2": [3.62, 3.62, -21.3, -14.7, -10.2], "r²SCAN+rVV10": [4.59, 4.59, -31.7, -23.3, -17.5], "optB88-vdW": [3.54, 3.54, -20.5, -14.1, -9.7], "RPBE": [1.87, 1.87, -2.7, 0.6, 2.9], "log10_prefactor": 17.1}, {"step": "Cu* → Cu(s)", "reaction_energy_eV": {"rev-vdW-DF2": -0.81, "r²SCAN+rVV10": -0.97, "optB88-vdW": -0.76, "RPBE": -0.7}}]}, {"dose": "Si2H6", "sum": "1/8 Si2H6(g) → 3/8 H2(g) + 1/4 Si*", "steps": [{"step": "Si2H6(g) → Si2H6*", "times": "1/8", "rev-vdW-DF2": [-0.98, 0.0, 5.0, 5.0, 4.9], "r²SCAN+rVV10": [-1.53, 0.0, 5.0, 5.0, 4.9], "optB88-vdW": [-0.82, 0.0, 5.0, 5.0, 4.9], "RPBE": [0.05, 0.05, 0.5, 0.7, 0.9]}, {"step": "Si2H6* → SiH3SiH2* + H*, with no saddle by assumption", "times": "1/8", "note": "Many starts of Si2H6* fell apart as they relaxed on the learned potential PET-MAD, so the simulation lets it split and rejoin with no saddle, beside any path that has one. DFT didn't test that.", "reaction_energy_eV": {"rev-vdW-DF2": -0.14, "r²SCAN+rVV10": -0.26, "optB88-vdW": -0.06, "RPBE": -0.07}}, {"step": "SiH3SiH2* → SiH2* + SiH3*", "times": "1/8", "rev-vdW-DF2": [0.03, 0.17, 11.3, 11.6, 11.8], "r²SCAN+rVV10": [0.02, 0.19, 11.0, 11.4, 11.6], "optB88-vdW": [0.02, 0.15, 11.4, 11.7, 11.9], "RPBE": [0.03, 0.16, 11.3, 11.6, 11.8], "bonds_at_the_saddle": "Si–Si 3.52 Å", "log10_prefactor": 13.0}, {"step": "SiH3* → SiH2* + H*", "times": "1/8", "rev-vdW-DF2": [0.1, 0.38, 9.1, 9.7, 10.1], "r²SCAN+rVV10": [-0.04, 0.28, 10.1, 10.6, 10.8], "optB88-vdW": [0.18, 0.48, 8.1, 8.8, 9.4], "RPBE": [0.2, 0.5, 7.8, 8.6, 9.2], "bonds_at_the_saddle": "Si–H 2.16 Å", "log10_prefactor": 13.0}, {"step": "SiH2* → SiH* + H*", "times": "1/4", "rev-vdW-DF2": [-0.03, 0.25, 11.1, 11.4, 11.7], "r²SCAN+rVV10": [-0.07, 0.24, 11.1, 11.5, 11.8], "optB88-vdW": [-0.01, 0.28, 10.6, 11.1, 11.4], "RPBE": [-0.03, 0.25, 11.0, 11.4, 11.7], "bonds_at_the_saddle": "Si–H 2.06 Å", "log10_prefactor": 13.6}, {"step": "SiH* → Si* + H*", "times": "1/4", "rev-vdW-DF2": [0.19, 0.45, 8.9, 9.7, 10.2], "r²SCAN+rVV10": [0.19, 0.49, 8.4, 9.3, 9.9], "optB88-vdW": [0.23, 0.49, 8.5, 9.3, 9.9], "RPBE": [0.3, 0.55, 7.9, 8.8, 9.4], "bonds_at_the_saddle": "Si–H 2.04 Å", "log10_prefactor": 13.6}, {"step": "2 H* → H2*", "times": "3/8", "rev-vdW-DF2": [0.37, 0.91, 4.5, 6.2, 7.4], "r²SCAN+rVV10": [0.67, 1.01, 3.6, 5.4, 6.7], "optB88-vdW": [0.27, 0.94, 4.3, 6.0, 7.2], "RPBE": [0.19, 0.94, 4.3, 6.0, 7.2], "bonds_at_the_saddle": "H–H 1.00 Å", "log10_prefactor": 14.2}, {"step": "H2* → H2(g)", "times": "3/8", "rev-vdW-DF2": [0.04, 0.04, 11.2, 11.1, 11.0], "r²SCAN+rVV10": [0.05, 0.05, 11.1, 11.1, 11.0], "optB88-vdW": [0.05, 0.05, 11.1, 11.0, 11.0], "RPBE": [-0.02, 0.0, 11.9, 11.6, 11.5], "log10_prefactor": 11.4}]}]}, "competing_reactions": {"fastest_steps_of_each_reactant_and_ligand": {"CuI*": [{"step": "CuI* → Cu* + I*", "values": "as above"}, {"step": "CuI* + Si* → Cu* + SiI*", "note": "Its top isn't a converged saddle, but is held where a learned potential's was.", "rev-vdW-DF2": [0.32, 0.32, 9.3, 10.0, 10.5], "r²SCAN+rVV10": [0.48, 0.48, 7.7, 8.6, 9.3], "optB88-vdW": [0.31, 0.31, 9.5, 10.1, 10.6], "RPBE": [-0.06, 0.0, 13.0, 13.1, 13.1], "log10_prefactor": 12.9}, {"step": "CuI* + SiH3* → Cu* + SiH3I*", "rev-vdW-DF2": [0.99, 1.02, 1.3, 3.1, 4.4], "r²SCAN+rVV10": [1.08, 1.11, 0.4, 2.4, 3.8], "optB88-vdW": [1.05, 1.08, 0.7, 2.7, 4.0], "RPBE": [1.0, 1.12, 0.2, 2.3, 3.7], "bonds_at_the_saddle": "Cu–I 3.79 Å, I–Si 2.86 Å", "log10_prefactor": 12.1}, {"step": "CuI* → CuI(g)", "rev-vdW-DF2": [2.61, 2.61, -11.3, -6.6, -3.3], "r²SCAN+rVV10": [3.13, 3.13, -16.8, -11.2, -7.2], "optB88-vdW": [2.61, 2.61, -11.3, -6.6, -3.3], "RPBE": [1.72, 1.72, -1.8, 1.2, 3.3], "log10_prefactor": 16.3}], "Si2H6*": [{"step": "Si2H6* → SiH3SiH2* + H*, with no saddle by assumption", "values": "as above"}, {"step": "Si2H6* → SiH3SiH2* + H*", "rev-vdW-DF2": [-0.14, 0.13, 12.6, 12.8, 12.9], "r²SCAN+rVV10": [-0.26, 0.11, 12.9, 13.0, 13.1], "optB88-vdW": [-0.06, 0.18, 12.1, 12.4, 12.6], "RPBE": [-0.07, 0.16, 12.3, 12.5, 12.7], "bonds_at_the_saddle": "Si–H 2.06 Å", "log10_prefactor": 13.9}, {"step": "Si2H6* → 2 SiH3*", "rev-vdW-DF2": [-0.2, 0.07, 12.4, 12.5, 12.6], "r²SCAN+rVV10": [-0.2, 0.1, 12.0, 12.2, 12.3], "optB88-vdW": [-0.22, 0.05, 12.5, 12.6, 12.7], "RPBE": [-0.24, 0.06, 12.4, 12.5, 12.6], "bonds_at_the_saddle": "Si–Si 3.61 Å", "log10_prefactor": 13.1}, {"step": "Si2H6* → Si2H6(g)", "rev-vdW-DF2": [0.98, 0.98, 6.5, 8.2, 9.5], "r²SCAN+rVV10": [1.53, 1.53, 0.7, 3.4, 5.4], "optB88-vdW": [0.82, 0.82, 8.2, 9.6, 10.7], "RPBE": [-0.05, 0.0, 13.0, 13.1, 13.1], "log10_prefactor": 16.9}]}, "the_precursor_alone": {"about": "One dose and purge of the precursor on the clean face at 400 °C, in rev-vdW-DF2's simulation.", "gases_given_off_less_taken_up_per_nm2": {"[CuI]3(g)": -2.1, "I2(g)": 1.7, "[CuI]2(g)": -0.64, "CuI(g)": -0.59, "I(g)": 0.079, "[CuI]4(g)": -0.0055}, "left_on_each_nm2": {"I*": 4.8}, "doubt": "For its gases to leave at 400 °C, the model's crowding has to weaken their binding: I2's by at least 1.2 eV. On a real face they may stay, or react in another way.", "one_of_its_routes": "[CuI]3(g) → 3 Cu(s) + 3/2 I2(g)", "steps": [{"step": "[CuI]3(g) → 3 CuI*", "values": "as above"}, {"step": "CuI* → Cu* + I*", "times": "3", "values": "as above"}, {"step": "2 I* → I2(g)", "times": "3/2", "note": "No minimum was found for I2*, whose pieces stand for it.", "rev-vdW-DF2": [3.47, 3.47, -20.9, -14.6, -10.2], "r²SCAN+rVV10": [4.16, 4.16, -28.3, -20.7, -15.4], "optB88-vdW": [3.44, 3.44, -20.6, -14.4, -10.0], "RPBE": [2.46, 2.46, -10.2, -5.8, -2.7], "log10_prefactor": 15.9}, {"step": "Cu* → Cu(s)", "times": "3", "values": "as above"}]}, "by_thermodynamics": {"about": "Each reactant's most favourable overall reaction by itself or with the film, whatever its rate, among the calculated solids and this network's gases, by rev-vdW-DF2's free energy at 300 °C.", "[CuI]3": {"reaction": "[CuI]3(g) → 3 CuI(s)", "electronic energy, and free energy at 200, 300 and 400 °C with each gas at 1 bar, in eV": {"rev-vdW-DF2": [-1.63, -0.72, -0.54, -0.37], "r²SCAN+rVV10": [-2.12, -1.21, -1.03, -0.86], "optB88-vdW": [-1.81, -0.91, -0.73, -0.56], "RPBE": [0.29, 1.19, 1.37, 1.54]}, "agreement": "The functionals disagree on the sign at 300 °C, where they differ by up to 2.40 eV, or 262% of its mean size."}, "Si2H6": {"reaction": "15/2 Cu(s) + Si2H6(g) → 1/2 Cu15Si4(s) + 3 H2(g)", "electronic energy, and free energy at 200, 300 and 400 °C with each gas at 1 bar, in eV": {"rev-vdW-DF2": [-1.09, -2.24, -2.45, -2.66], "r²SCAN+rVV10": [-1.32, -2.47, -2.68, -2.89], "optB88-vdW": [-0.63, -1.78, -1.99, -2.2], "RPBE": [-0.73, -1.88, -2.09, -2.31]}, "agreement": "The functionals agree on the sign at 300 °C, where they differ by up to 0.69 eV, or 30% of its mean size."}}, "decomposition_in_the_gas": {"method": "Single points in Gaussian bases in our DFT code, on PBE0-D3(BJ) structures, for the single steps that a search with the learned potential OrbMol-v2 found likeliest. Saddles have transition-state theory's rates, and bonds that break without one a ceiling, from rejoining at every collision. The rates are for 10 Pa of the vapour in 100 Pa of N2, and are forward ones alone, so less is lost where the products rejoin. Surfaces, chains and routes of several steps aren't counted, and can be far faster. Against 5 measured rates of silanes' and aluminium alkyls' eliminations at high pressure, the rates were off by a mean factor of 18.1 in ωB97M-V, 19.8 in PBE0-D3(BJ) and 86.0 in r²SCAN-D4. As free-energy barriers, in ωB97M-V, 8 differences between them of over 0.2 eV (0.68 on average) were 29% off, and 100% had the right sign. So ωB97M-V missed our pass mark (tenfold, with differences under 50% off and 85% right in sign). No transition metal's rate was checked, nor the slowing at low pressure. These rates aren't in the simulation.", "[CuI]3": {"fastest_at_400_°C": "CuI → Cu + I", "doubts": ["These are the rates of the route through single CuI alone, and neither the vapour's rate nor a ceiling on it: at 300 °C it's mostly oligomers, which may decompose far faster by themselves."], "log10 of the calculated channels' forward rate per second at 200, 300 and 400 °C": {"ωB97M-V": [-33.1, -24.8, -18.9], "PBE0-D3(BJ)": [-33.4, -25.0, -19.1], "r²SCAN-D4": [-36.4, -27.5, -21.3], "ωB97M(2)": [-36.5, -27.6, -21.3]}, "notes_on_the_results": {"doubts": ["The splitting of Cu2I2 or Cu3I3 or Cu4I4 isn't counted as decomposition. In ωB97M-V, under 0.1% of the formula units in 10 Pa are single CuI at 100 °C, and under 0.1% at 400 °C. The total lacks their reactions with each other, and the oligomers' own channels."]}}, "Si2H6": {"fastest_at_400_°C": "Si2H6 → SiH4 + SiH2", "doubts": ["Some of these results are doubtful; see the notes after them."], "log10 of the calculated channels' forward rate per second at 200, 300 and 400 °C": {"ωB97M-V": [-7.6, -3.8, -1.2], "PBE0-D3(BJ)": [-9.8, -5.4, -2.5], "r²SCAN-D4": [-9.9, -5.5, -2.6], "ωB97M(2)": [-8.0, -4.1, -1.5], "CCSD(T)": [-8.0, -4.1, -1.5]}, "notes_on_the_results": {"doubts": ["This molecule is one of the check's. At 327 °C and high pressure, ωB97M-V's rate for single molecules is 25 times too fast."]}}}}, "simulated_growth": {"about": "Simulated every 25 °C. Growth is the metal's atoms a nm² in the last cycle, and counts from 0.15. It's unlimited, as in chemical vapour deposition, if it's over 30 or if a dose of the precursor by itself still deposits over a quarter as much after 200 to 1,900 s of it, on the shared steps, which lack any traps or routes that this cycle's add. That deposit may then still be changing, by tenfold or more. What one reactant deposits otherwise is named at about that share, and etching is a net loss of the metal. Such rates assume an endless supply of gas. Self-limited growth needn't be saturated, since the cycle may clear the residues that stop a reactant by itself. A window is where growth is self-limited, the metal's share of the deposit is within 9 at.% of the film's, the precursor doesn't go on depositing with its residues, and no foreign solid is named. One is named only if it's favoured at the end of every dose (in unlimited growth, of the precursor's), among the elements and the incomplete set of compounds, nearly all binary, that were calculated. The face also has to hold over one atom a nm² of each of its foreign elements, even if only in whole ligands, so a solid may be favoured within a window too. Of several, the one that gains most for each of its atoms is named, though another may be more stable. Wherever growth passed those tests as self-limited, up to five cycles were also run with the precursor's dose 100 times as long, and likewise with that of any co-reactant with Al or Zn. The precursor's part of a deposit is its metal, and that co-reactant's is all the rest. Unless that part was then under 4.5 atoms a nm², or under 7.5 times the usual growth, whole runs followed with the dose 10 and 100 times as long, and one that swings gives its mean. A rise from one length to the next is steep if each usual dose's length adds over 0.15 atoms a nm², and over a quarter of the usual growth. Growth doesn't count as self-limited where that part passes 45 atoms a nm² (80 for the precursor on a metal, with a co-reactant of Si or B, or with one of Al or Zn where the precursor alone deposits under 0.15) with or after a steep rise, even if it then levels off. Where the hundredfold dose gave under 45, but over 13.5 and over 22.5 times the usual growth, a dose 1,000 times as long was run too, which counts only if its own rise is steep. All those runs start from the clean face, which a longer dose can poison sooner, so a rise can be missed. The amounts are given up to 400 °C, and not for the further runs. All four functionals put every checked deposition from a halide, a carbonyl or RuO4 too far uphill, by about half of its enthalpy's mean size, so a lack of growth, or etching, may be false even where they agree.", "doubt": "For this halide the functionals may err downhill. rev-vdW-DF2's enthalpy of 1/4 [CuI]4(g) → Cu(s) + 1/2 I2(g) at 25 °C is 0.16 eV, 62% under ωB97M-V's 0.42 (which uses the metal's measured sublimation), and optB88-vdW's is near it. So their growth, above all by the precursor alone, may be false or begin too cold. In rev-vdW-DF2 CuI's dose is over 10,000 times its vapour pressure at 50 to 175 °C, so it would probably just condense there. The model doesn't let it, so any growth there may be false.", "rev-vdW-DF2": {"outcomes": {"50 to 125 °C": "no growth of Cu, with solid Si favoured", "150 to 325 °C": "self-limited growth, with solid Cu15Si4 favoured", "350 to 400 °C": "growth, with solid Cu15Si4 favoured; the deposit rises steeply with a longer dose of [CuI]3, to several layers", "425 °C": "unlimited growth, with solid Cu15Si4 favoured", "450 to 650 °C": "unlimited growth"}, "°C": [100, 150, 200, 250, 300, 350, 400], "Cu in a cycle": [0.031, 0.16, 0.34, 0.77, 2.4, 7.5, 20], "Cu from the precursor alone": [0, 0, 0, 0.0058, 0.1, 0.65, 3.5], "atoms a nm² in a cycle with longer doses of [CuI]3": {"200 °C": {"times as long": [1, 10, 100], "Cu": [0.34, 0.86, 4.9]}, "225 °C": {"times as long": [1, 10, 100], "Cu": [0.49, 1.8, 12]}, "250 °C": {"times as long": [1, 10, 100, 1000], "Cu": [0.77, 3.7, 24, 60]}, "275 °C": {"times as long": [1, 10, 100, 1000], "Cu": [1.3, 7.8, 44, 71]}, "300 °C": {"times as long": [1, 10, 100], "Cu": [2.4, 15, 59]}, "325 °C": {"times as long": [1, 10, 100], "Cu": [4.2, 26, 69]}, "350 °C": {"times as long": [1, 10, 100], "Cu": [7.5, 43, 100]}, "375 °C": {"times as long": [1, 10, 100], "Cu": [12, 60, 180]}, "400 °C": {"times as long": [1, 10, 100], "Cu": [20, 77, 360]}}, "at_125_°C_where_the_cycles_give_no_growth": {"left_on_each_nm2": {"Si*": 14, "I*": 5.2}, "most_limiting_step": "[CuI]3(g) → 3 CuI*, in the dose and purge of [CuI]3. Its barrier on the bare face is 0.00 eV. Made ten times faster both ways, it raises the growth a few cycles later from 0.082 to 0.13, the most of 9 tried that pile up no residue. Over the last 20 of 200 more cycles the mean growth is 0.13 with that haste, and 0.082 without."}}, "r²SCAN+rVV10": {"outcomes": {"50 to 175 °C": "no growth of Cu, with solid Si favoured", "200 °C": "no growth of Cu, with solid Cu15Si4 favoured", "225 to 400 °C": "self-limited growth, with solid Cu15Si4 favoured", "425 to 450 °C": "growth, with solid Cu15Si4 favoured; the deposit rises steeply with a longer dose of [CuI]3, to several layers", "475 to 625 °C": "unlimited growth, with solid Cu15Si4 favoured", "650 °C": "unlimited growth"}, "°C": [100, 150, 200, 250, 300, 350, 400], "Cu in a cycle": [0, 0.028, 0.14, 0.28, 0.45, 0.82, 2.0], "Cu from the precursor alone": [0, 0, 0, 0, 0, 0.034, 0.26], "atoms a nm² in a cycle with longer doses of [CuI]3": {"300 °C": {"times as long": [1, 10, 100], "Cu": [0.45, 1.1, 5.8]}, "325 °C": {"times as long": [1, 10, 100], "Cu": [0.58, 1.9, 12]}, "350 °C": {"times as long": [1, 10, 100, 1000], "Cu": [0.82, 3.6, 23, 71]}, "375 °C": {"times as long": [1, 10, 100, 1000], "Cu": [1.2, 6.5, 40, 110]}, "400 °C": {"times as long": [1, 10, 100], "Cu": [2.0, 12, 62]}}, "at_200_°C_where_the_cycles_give_no_growth": {"left_on_each_nm2": {"Si*": 14, "I*": 5.4}}}, "optB88-vdW": {"outcomes": {"50 to 100 °C": "no growth of Cu, with solid Si favoured", "125 to 150 °C": "self-limited growth, with solid Si favoured", "175 to 275 °C": "self-limited growth, with solid Cu15Si4 favoured", "300 to 350 °C": "self-limited growth", "375 to 650 °C": "unlimited growth"}, "°C": [100, 150, 200, 250, 300, 350, 400], "Cu in a cycle": [0.089, 0.24, 0.7, 2.4, 8.5, 22, 46], "Cu from the precursor alone": [0, 0, 0, 0.01, 0.14, 0.85, 4.5], "atoms a nm² in a cycle with longer doses of [CuI]3": {"175 °C": {"times as long": [1, 10, 100], "Cu": [0.4, 1.6, 11]}, "200 °C": {"times as long": [1, 10, 100, 1000], "Cu": [0.7, 3.8, 25, 56]}, "225 °C": {"times as long": [1, 10, 100], "Cu": [1.3, 8.4, 47]}, "250 °C": {"times as long": [1, 10, 100], "Cu": [2.4, 16, 56]}, "275 °C": {"times as long": [1, 10, 100], "Cu": [4.6, 30, 59]}}, "at_100_°C_where_the_cycles_give_no_growth": {"left_on_each_nm2": {"Si*": 14, "I*": 5.2}, "most_limiting_step": "SiH2I2* → SiH2I2(g), in the dose and purge of Si2H6. Its barrier on the bare face is 2.05 eV. Made ten times faster both ways, it raises the growth a few cycles later from 0.089 to 0.16, the most of 14 tried that pile up no residue. Over the last 20 of 200 more cycles the mean growth is 0.16 with that haste, and 0.089 without."}}, "RPBE": {"outcomes": {"50 to 225 °C": "no growth of Cu, with solid Cu15Si4 favoured", "250 to 300 °C": "self-limited growth, with solid Cu15Si4 favoured", "325 to 375 °C": "unlimited growth, with solid Cu15Si4 favoured", "400 to 650 °C": "unlimited growth"}, "°C": [100, 150, 200, 250, 300, 350, 400], "Cu in a cycle": [0, 0.0059, 0.037, 0.33, 2.3, 10, 35], "Cu from the precursor alone": [0, 0, 0.0052, 0.064, 0.5, 2.6, 11], "atoms a nm² in a cycle with longer doses of [CuI]3": {"250 °C": {"times as long": [1, 10, 100], "Cu": [0.33, 1.7, 13]}, "275 °C": {"times as long": [1, 10, 100, 1000], "Cu": [0.98, 4.8, 35, 210]}, "300 °C": {"times as long": [1, 10, 100], "Cu": [2.3, 12, 71]}}, "at_225_°C_where_the_cycles_give_no_growth": {"left_on_each_nm2": {"Si*": 14, "I*": 4.4}, "most_limiting_step": "[CuI]2(g) → 2 CuI*, in the dose and purge of [CuI]3. Its barrier on the bare face is 0.00 eV. Made ten times faster both ways, it raises the growth a few cycles later from 0.1 to 0.26, the most of 12 tried that pile up no residue. Over the last 20 of 200 more cycles the mean growth is 0.26 with that haste, and 0.1 without."}}, "rev-vdW-DF2, if every adsorbate crowds every other": {"50 to 325 °C": "no growth of Cu, with solid Si favoured", "350 to 450 °C": "unlimited growth, with solid Cu15Si4 favoured", "475 to 650 °C": "unlimited growth"}, "rev-vdW-DF2, if a metal atom can join or leave the film with one halogen, as at a kink": {"50 to 125 °C": "no growth of Cu, with solid Si favoured", "150 to 325 °C": "self-limited growth, with solid Cu15Si4 favoured", "350 to 400 °C": "growth, with solid Cu15Si4 favoured; the deposit rises steeply with a longer dose of [CuI]3, to several layers", "425 °C": "unlimited growth, with solid Cu15Si4 favoured", "450 to 650 °C": "unlimited growth"}}, "one_simulated_cycle": {"about": "Cycle 6 of rev-vdW-DF2's simulation at 275 °C, on each nm². Only the largest amounts are given.", "doses": [{"dose": "[CuI]3", "gases_given_off_less_taken_up": {"[CuI]3(g)": -0.43, "SiI4(g)": 0.26, "[CuI]2(g)": -0.0054}, "left_after_its_purge": {"Si*": 14, "I*": 5.1}}, {"dose": "Si2H6", "gases_given_off_less_taken_up": {"H2(g)": 0.5, "Si2H6(g)": -0.17, "SiI4(g)": 0.05, "SiI2(g)": 0.025}, "left_after_its_purge": {"Si*": 14, "I*": 4.8}}]}, "simulated_window_up_to_400_°C": {"rev-vdW-DF2": "none", "r²SCAN+rVV10": "none", "optB88-vdW": "300 to 350 °C", "RPBE": "none", "agreement": "The functionals disagree on whether there is one.", "rev-vdW-DF2, if every adsorbate crowds every other": "none", "rev-vdW-DF2, if a metal atom can join or leave the film with one halogen, as at a kink": "none", "self-limited growth, without the window's other conditions": {"rev-vdW-DF2": "150 to 325 °C", "r²SCAN+rVV10": "225 to 400 °C", "optB88-vdW": "125 to 350 °C", "RPBE": "250 to 300 °C"}}}